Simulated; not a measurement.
{"formula": "Ba3CuOs2O9", "space_group": "C2/m", "property": "magnetic ground state among collinear orders", "method": {"name": "r²SCAN", "program": "dft", "known_error": "On oxides and halides that come out as metals without a U in our tests, it told rightly whether a magnet has a net moment or is an antiferromagnet in 25 of 44, and gave moments to 32 of 38 that have no magnetic order. Its competing phases and elements may have used any of our builds. Put on one zero, their energies agreed within 0.13 meV per atom in nine of ten, but about one magnetic run in fifty ended in another state."}, "notes": ["The moments are spins alone, and a site's is that within a sphere whose radius is about 0.4 of its atom's shortest bond. That holds only a third to three quarters of a 4d or 5d ion's spin.", "A label such as O1 counts that element's sites, in the structure's order.", "The values with spin–orbit coupling rest on a further run, with no atom moved and the spins started along c. All the others leave it out.", "r²SCAN binds monovalent Cu in oxides too weakly against divalent Cu and the metal, by about 0.1 eV for each Cu atom in our test against measurement. So it makes Cu₂O unstable against CuO and Cu, though the real one is stable.", "Without a U, r²SCAN can turn an insulating oxide or halide with moments into a metal.", "The magnetic orders were compared without spin–orbit coupling, which is strong on Os, and can change which is lowest.", "r²SCAN can give a metal moments that are too large, or that the real one lacks, and can choose the wrong order."], "caution": "Some of these results are doubtful; see the notes after them.", "values": {"magnetic_order": "antiferromagnetic", "kind_of_order_is_decided_in_this_method": false, "net_moment_μB_per_formula_unit": 0.0, "site_moments_μB": {"Cu": [0.59, -0.59], "Os": [1.09, -1.09], "O1": [0.14, -0.14], "O4": [0.18, -0.18], "O3": [0.16, -0.16]}, "with_spin_orbit": {"sizes_of_spin_moments_μB": {"Cu": 0.57, "Os": 1.04, "O": {"from": 0.0, "to": 0.18}}}, "without_it_on_the_same_k_points": {"sizes_of_spin_moments_μB": {"Cu": 0.59, "Os": 1.09, "O": {"from": 0.0, "to": 0.18}}}, "list_of_orders_from_another_structure_or_filling": [{"order": "spins opposed in all of the Os–Os pairs at 3.99 Å and none of the Cu–Os pairs at 4.08 Å (0.4 μB on Cu)", "energy_meV_per_magnetic_atom": -162}, {"order": "spins opposed in all of the Os–Os pairs at 3.99 Å and half of the Cu–Os pairs at 4.08 Å (0.4 μB on Cu)", "energy_meV_per_magnetic_atom": -162}, {"order": "spins opposed in all of the Os–Os pairs at 3.99 Å and all of the Cu–Os pairs at 4.08 Å (0.3 μB on Cu)", "energy_meV_per_magnetic_atom": -158}, {"order": "the ground state's order (spins opposed in 2/3 of the Os–Os pairs at 3.99 Å and 1/3 of the Cu–Os pairs at 4.08 Å)", "energy_meV_per_magnetic_atom": -134}, {"order": "weak moments (0.1 μB on Cu and 0.1 μB on Os)", "energy_meV_per_magnetic_atom": 0}]}, "structure": {"cell": {"a": 10.127, "b": 5.606, "c": 7.036, "beta": 93.54}, "sites": [["Ba", "2a", 0, 0, 0], ["Ba", "4i", 0.3333, 0, 0.6588], ["Cu", "2c", 0, 0, 0.5], ["Os", "4i", 0.3358, 0, 0.1667], ["O", "2b", 0, 0.5, 0], ["O", "4e", 0.25, 0.25, 0], ["O", "4i", 0.186, 0, 0.317], ["O", "8j", 0.0802, 0.2554, 0.6767]], "relaxed_in": "r²SCAN", "starting_structure": "a calculated one from the Alexandria database"}, "ground_state": {"method": "r²SCAN", "program": "dft", "energy_above_hull_meV_per_atom": 4}, "notes_on_the_results": {"notes": ["By their coarse meshes of k-points, the list's energies can be several meV off.", "The runs in the list of orders had another structure, spin state or filling of the orbitals than the ground state, so their energies don't measure the coupling of its spins.", "The crystal's relaxation began in space group P-3m1 with 15 atoms in the primitive cell, and didn't keep that symmetry.", "The magnetic order is undecided, since the lowest states are too close to rank with confidence. One of them has a net moment of 1.0 μB per formula unit, and the values are for another. Spins are parallel out to 3.95 Å, and opposed in all of the Os–Os pairs at 3.98 Å and in none at 4.19 Å. The spins form (100) layers 1.7 Å apart, three up and three down. The pairs that O bridges at over 140° are Cu–O–Os at 3.95 Å (177°) and 4.25 Å (179°), 1/3 opposed; and Os–O–Os at 3.98 Å (180°) and 4.19 Å (180°), 2/3 opposed.", "This is the lowest state found from 11 collinear starts. The list's distances and energies, per Cu or Os atom, are from rougher runs with fewer k-points, on the structure to which parallel spins first relaxed. With the two compared states relaxed and with the full k-points, this state lies 98 meV per Cu or Os atom below parallel spins. The order that is lowest in the list has no final run to set against this one, so the pattern of the opposed spins is in doubt. The list leaves out further states, from −131 up.", "This order drops a symmetry axis through the Os ions, whose partly filled d level can then take a filling of its orbitals that parallel spins may have missed. So its difference from parallel spins may not be a coupling of the spins, and the order is in doubt.", "Parallel spins gain 94 meV per Cu or Os atom when they are relaxed from the opposed order's symmetrised structure and larger moments. That shifts atoms by up to 0.07 Å, and the gain includes any tilts or other moves that come with it. The comparison of the orders is with that state.", "The ground state's Fermi level lies about 0.2 eV below a gap of about 0.7 eV, with 2 holes between them for every 30 atoms."]}}